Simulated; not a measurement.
{"formula": "Ca4Cu3Ga", "space_group": "Pmm2", "property": "Bader charges", "method": {"name": "r²SCAN, with Bader's analysis of the density", "program": "our DFT code", "known_error": "In our tests on over 100 crystals, our DFT code's and VASP's mean charges of an element differed by 0.01 e in the median, and by about 0.3 e at most, in perchlorates, where our DFT code's match a calculation with all the electrons."}, "notes": ["A Bader charge is not an oxidation state: in a salt it's usually smaller, and in an alloy it also counts how the atoms share the space.", "Our own script averages the atoms' charges, and gives any maximum of the density on a bond between two like atoms of a non-metal or metalloid to those atoms.", "Electrons between the atoms, as in an electride, count as an atom's unless the density has a maximum there."], "structure": {"cell": {"a": 4.229, "b": 4.24, "c": 10.876}, "sites": [["Ca", "1a", 0, 0, 0], ["Ca", "1b", 0, 0.5, 0.2931], ["Ca", "1c", 0.5, 0, 0.5049], ["Ca", "1d", 0.5, 0.5, 0.784], ["Cu", "1a", 0, 0, 0.6997], ["Cu", "1b", 0, 0.5, 0.5886], ["Cu", "1c", 0.5, 0, 0.2036], ["Ga", "1d", 0.5, 0.5, 0.0858]], "relaxed_in": "r²SCAN", "starting_structure": "a calculated one from the Alexandria database"}, "values": {"mean_charges_e": {"Ca": 1.31, "Cu": -1.3, "Ga": -1.32}, "mean_basin_volumes_Å3": {"Ca": 16.4, "Cu": 31.5, "Ga": 34.7}}, "ground_state": {"method": "r²SCAN", "program": "our DFT code", "energy_above_hull_meV_per_atom": 28, "magnetic_order": "none"}, "run_times": {"this_property": ["Our DFT code, r²SCAN single point with Bader charges (8 atoms, 432 k-points): 67 s on 4 vCPUs (AMD EPYC)."]}}